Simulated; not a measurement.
{"formula": "Ba2SnSbTe5", "space_group": "Cmc2_1", "property": "Mössbauer parameters", "of": {"nucleus": "121Sb"}, "method": {"name": "r²SCAN+rVV10", "program": "dft", "known_error": "In our tests its isomer shifts missed 16 measured ones by 0.5 mm/s on average, and its quadrupole couplings missed 83 measured ones of various elements, three of them Sb's, by 10% in the median."}, "notes": ["The parameters are for atoms at rest. Velocities are for the γ ray of 37.13 keV. The coupling is eQVzz, for the ground level's tabulated quadrupole moment Q of −543 mb (Stone, IAEA, INDC(NDS)-0833, 2021).", "The isomer shift is against InSb, from the density at the nucleus by a straight line that is fitted to the measured shifts of 16 sites. In our tests that line put InSb itself at +0.47 mm/s, and not at zero. How well it ranks similar crystals hasn't been tested.", "Spin–orbit coupling is left out, which can move the gradients at and beside Sn, Sb and Te. In our tests it moved some heavy elements' by next to nothing, and Bi's in Bi₂Se₃ by over half."], "values": {"sites": {"Sb": {"isomer_shift_mm_per_s": -6.26, "quadrupole_coupling_mm_per_s": -5.12, "Vzz_1e21_V_per_m2": 11.7, "asymmetry": 0.62, "Vzz_axis": "along a"}}}, "structure": {"cell": {"a": 4.902, "b": 20.15, "c": 13.396}, "sites": [["Ba", "4a", 0, 0.1141, 0], ["Ba", "4a", 0, 0.1253, 0.3793], ["Sn", "4a", 0, 0.4361, 0.2382], ["Sb", "4a", 0, 0.2166, 0.6631], ["Te", "4a", 0, 0.0446, 0.6367], ["Te", "4a", 0, 0.2848, 0.0241], ["Te", "4a", 0, 0.3069, 0.3256], ["Te", "4a", 0, 0.357, 0.6877], ["Te", "4a", 0, 0.4977, 0.921]], "relaxed_in": "r²SCAN+rVV10", "starting_structure": "a calculated one from the Alexandria database"}, "ground_state": {"method": "r²SCAN+rVV10", "program": "dft", "energy_above_hull_meV_per_atom": 33, "magnetic_order": "none"}, "notes_on_the_results": {"notes": ["By Löwdin's projections, Sb's valence shell holds 1.93 s and 2.68 p electrons, of which the p orbital along the axis of Vzz holds 0.84 electrons, and the two across it 0.92 each on average. These counts move charge from anions to cations, so they compare only between sites with like neighbours, and to about 0.03 electron. In our tests an imbalance of under 0.2 electron followed the gradient poorly. In a few test crystals an s electron was worth about −19 mm/s of shift, and a p electron +1."]}, "run_times": {"this_property": ["r²SCAN+rVV10 single point with electric field gradients, 2 runs (18 atoms): 34 s (144 k-points) and 56 s (375 k-points) on 16 vCPUs (AMD EPYC).", "r²SCAN+rVV10 single point (18 atoms, 144 k-points): 50 s on 16 vCPUs (AMD EPYC).", "Together these used 37 vCPU-minutes."]}}